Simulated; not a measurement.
{"formula": "SrRuO3", "space_group": "P2_1/m", "property": "surface energy and band edges", "of": {"face": "(1 1 -1)", "termination": "O, with O at 0.22 Å beneath it as cut"}, "method": {"name": "r²SCAN on a slab", "program": "dft", "known_error": "Magnets with a gap are untested, and on ten faces of other crystals ionisation energies were on average 0.8 eV too low in r²SCAN and 0.4 eV off in HSE06, and up to 1.7 and 1.1 too low."}, "notes": ["The slab was started in the crystal's magnetic order, and no other was tried at the face.", "The band edges are the crystal's own, and leave out the face's states in the gap.", "The moments are sizes, for each element's outermost atoms, however deep those lie. Each is within a sphere whose radius is about 0.4 of its atom's shortest bond, so a change in that bond at the face changes the value by that alone.", "The cut isn't flat, but goes round some atoms.", "The cut breaks 12.5 Sr–O (2.45 to 2.60 Å) and 8.3 Ru–O (2.05 to 2.10 Å) bonds per nm², for the two new faces together.", "The slab's atoms weren't shaken in DFT, so any distortion that orders the orbitals at the face may have been missed. In our tests with a U on six faces whose ions have a choice of orbitals, shaking lowered two surface energies, by 12 and 23%.", "The slab is bare and stoichiometric. A learned potential (PET-OMat) chose its cut and starting positions, from which r²SCAN relaxed it, with its middle held. A reconstruction may have been missed.", "The remaining notes are on the crystal's structure and ground state.", "r²SCAN can choose the wrong magnetic order, or give one to a crystal that really has none."], "caution": "Some of these results are doubtful; see the notes after them.", "structure": {"cell": {"a": 6.19, "b": 3.241, "c": 6.656, "beta": 101.65}, "sites": [["Sr", "2e", 0.1771, 0.25, 0.2772], ["Ru", "2e", 0.6689, 0.25, 0.1635], ["O", "2e", 0.1388, 0.25, 0.8735], ["O", "2e", 0.5487, 0.25, 0.8483], ["O", "2e", 0.7573, 0.25, 0.4417]], "relaxed_in": "r²SCAN", "starting_structure": "a calculated one from the Alexandria database", "slab": {"atoms": 120, "thickness_A": 16.3, "surface_cell": {"a": 6.99, "b": 13.88, "gamma": 83.4}}}, "values": {"surface_energy_J_per_m2": 1.16, "ionisation_energy_eV": 4.43, "electron_affinity_eV": 3.39, "gap_at_face_eV": 0.35, "filled_surface_states_above_valence_top_eV": 0.4, "empty_surface_states_below_conduction_bottom_eV": 0.3, "tensile_surface_stress_averaged_over_directions_N_per_m": 0.9, "outer_atoms_move_out_from_slab_middle_A": {"O": -0.23}, "moment_within_spheres_of_topmost_atoms_μB": {"O": 0.08, "Ru": 0.49}, "their_moment_within_spheres_in_the_crystal_μB": {"O": 0.05, "Ru": 0.97}}, "ground_state": {"method": "r²SCAN", "program": "dft", "energy_above_hull_meV_per_atom": 67, "magnetic_order": "antiferromagnetic"}, "notes_on_the_results": {"notes": ["Those differ slightly, which adds to the error of any difference between the runs, and can by itself fail a check.", "A calculation of the band edges in HSE06 failed, since the slab's spins changed in one of its runs.", "Another cut of this face gives 1.17 J/m².", "The remaining notes are on the crystal's structure and ground state.", "The crystal lies 67 meV per atom above another structure of this formula, one from the Materials Project in space group Pnma.", "Without a U, the gap in r²SCAN of a compound with moments on an open d shell can be several times too narrow.", "The ground state leaves out spin–orbit coupling, which is strong on Ru, and can change or remove the moments, and with them the order and any gap."]}, "run_times": {"this_property": ["The learned potential PET-OMat, first guess at the structure, which DFT may not use (20 atoms): 14 s on 4 vCPUs (Intel Xeon).", "The learned potential PET-OMat, screening and relaxations of candidate slabs, 4 runs: from 39 s (at most 96 atoms, 1 face) to 5.5 min (at most 96 atoms, 12 faces) on 16 vCPUs, summing to 11 min.", "r²SCAN relaxation in a fixed cell, 11 runs (spin-polarised, cell with vacuum): from 12 s (20 atoms, 15 k-points, 5 steps) to 16 min (120 atoms, 18 k-points, 9 steps) on 16 vCPUs, summing to 48 min.", "r²SCAN single point, 17 runs (spin-polarised): from 9 s (20 atoms, 56 k-points) to 25 min (120 atoms, 32 k-points, cell with vacuum) on 16 vCPUs (Intel Xeon), summing to 58 min.", "r²SCAN single point, 3 runs (20 atoms, cell with vacuum): from 14 s (15 k-points) to 41 s (45 k-points) on 4 vCPUs (Intel Xeon), summing to 73 s.", "r²SCAN single point with band energies, 5 runs (spin-polarised, cell with vacuum): from 81 s (40 atoms, 45 k-points, bands at 28 k-points) to 12 min (120 atoms, 32 k-points, bands at 17 k-points) on 16 vCPUs, summing to 27 min.", "r²SCAN single point with band energies (20 atoms, 30 k-points, bands at 1 k-point, spin-polarised): 19 s on 4 vCPUs (Intel Xeon).", "HSE06 single point with band energies (20 atoms, 30 k-points, bands at 5 k-points, spin-polarised): 96 s on 16 vCPUs (Intel Xeon).", "HSE06 single point, 2 runs (80 atoms, 6 k-points, spin-polarised, cell with vacuum): 12 to 26 min each on 32 vCPUs (Intel Xeon).", "HSE06 single point, 3 runs (cell with vacuum): from 35 s (20 atoms, 15 k-points) to 4.7 min (40 atoms, 10 k-points, spin-polarised) on 16 vCPUs (Intel Xeon), summing to 7.2 min.", "r²SCAN relaxation in a fixed cell, 2 runs (20 atoms, 15 k-points, spin-polarised, cell with vacuum, 7 steps): 3.4 to 3.9 min each on 16 vCPUs (Intel Xeon).", "Together these used 63 vCPU-hours.", "These runs were for 5 cuts of its faces together."]}}